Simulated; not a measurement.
{"formula": "Ta5Co", "space_group": "C2/m", "property": "orbital make-up of the electronic states", "method": {"name": "r²SCAN, with Löwdin's projections of the states", "program": "our DFT code", "known_error": "In our tests on 61 crystals, our DFT code and VASP agreed within 0.05 eV on a centre and 1 point on a share nine times in ten, but another choice of orbitals often changes a share by 10 to 60% of itself, and typically moves a centre by 0.1 eV, or by 0.3 for an early metal's d and 0.7 for a metal's p."}, "notes": ["Our DFT code projects the states on free atoms' orbitals, made orthogonal by Löwdin's method, and our own script averages over energy, so counts and shares are approximate.", "A shell's centre is the mean energy of the middle 80% of its filled states, over all its element's atoms, and its marks are the means around their 10% and 90% points. Its count includes its share of the bonds, so a formally empty shell has one too.", "Energies are from the Fermi level, and states are counted down to −12 eV, or −17 for Ta 5d. A shell may have gaps between its marks, so its centre is a mean and needn't be a level. Weight in a distant band can pull a mark far out, and the centre too.", "Densities of states are of both spins, and are converged to about 5%, except beside narrow peaks and in dips. Those at the Fermi level are averaged over about 0.1 eV, so beside a steep edge they take in its tail.", "The rest of the states lies in shells that aren't named, such as most elements' outer s, or in no orbital, as between the atoms. Most metals' empty p shells aren't projected on, so their neighbours' counts and shares take in part of that weight.", "These states are calculated without spin–orbit coupling, which would split Ta 5d.", "The remaining notes are on the crystal's structure and ground state.", "r²SCAN puts the magnetic metals Cr, Fe and Co too low in energy beside many of their compounds, so one that has been made can seem unstable, most of all where that element is among its competing phases.", "r²SCAN can give a metal moments that are too large, or that the real one lacks, and can choose the wrong order."], "caution": "The crystal's structure or ground state is in some doubt; see the notes after the results.", "structure": {"cell": {"a": 10.292, "b": 3.274, "c": 6.327, "beta": 108.31}, "sites": [["Ta", "2a", 0, 0, 0], ["Ta", "4i", 0.3372, 0, 0.1759], ["Ta", "4i", 0.3408, 0, 0.6636], ["Co", "2c", 0, 0, 0.5]], "relaxed_in": "r²SCAN", "starting_structure": "a calculated one from the Alexandria database"}, "values": {"filled_shells": {"Ta 5d": {"electrons_per_atom": 4.0, "centre_eV": -2.02, "lower_mark_eV": -4.2, "upper_mark_eV": -0.5}, "Co 3d": {"electrons_per_atom": 7.7, "centre_eV": -2.43, "lower_mark_eV": -3.9, "upper_mark_eV": -1.0}}, "states_at_the_fermi_level_per_eV_per_atom": 0.68, "mean_states_per_eV_per_atom_in_ranges_from_the_fermi_level": {"−1.5 to 0 eV": 1.22, "−0.3 to 0 eV": 0.81, "0 to 0.3 eV": 0.63, "0 to 1.5 eV": 0.71}, "shares_at_the_fermi_level_percent": {"Ta 5d": 75, "Co 3d": 6, "the rest": 19}, "states_at_the_fermi_level_per_eV_per_atom_of_its_element": {"Ta 5d": 0.61, "Co 3d": 0.25}}, "ground_state": {"method": "r²SCAN", "program": "our DFT code", "energy_above_hull_meV_per_atom": 60, "magnetic_order": "antiferromagnetic", "kind_of_order_is_decided_in_this_method": false}, "notes_on_the_results": {"notes": ["Within 1.5 eV of the Fermi level the density of states, per eV and atom and averaged over about 0.1 eV, is highest (1.44) at −0.70 eV. It stays above half of that from −2.88 to −0.08 eV, which reaches beyond those 1.5 eV. Within 1.5 eV of the Fermi level it is lowest (0.47) at +0.80 eV.", "The remaining notes are on the crystal's structure and ground state.", "The magnetic order is undecided, since the lowest states are too close to rank with confidence.", "A non-collinear magnetic order, of which none was calculated, is likely to be lower.", "In its magnetic order, a distortion shifts atoms by up to 0.01 Å, which is averaged out in the structure that is given."]}, "run_times": {"this_property": ["Our DFT code, r²SCAN single point with density of states (24 atoms, 126 k-points, 858-point k-mesh for the density of states, spin-polarised): 3.6 min on 16 vCPUs (AMD EPYC)."]}}